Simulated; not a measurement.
{"series": "the passivants of one N vacancy (at N132, a vacancy of N) in a stack of SiO₂ on the polar faces of Al₀.₂₅Ga₀.₇₅N, by the passivant", "what_changes": "the passivant", "about": "These values are gathered from the members' own records, and the series may have further members that aren't given here. A pair of members is compared in the methods that have both. The methods disagree on it if two put it in opposite orders, each by more than any stated margin, and it's otherwise too close to tell if one is within that margin. Signs are counted likewise. A percentage is null where the mean size is within the margin. Agreement between methods doesn't show that they're right.", "quantities": [{"quantity": "the binding energy against the free atoms or radicals, in eV, with the Fermi level at mid-gap in Al₀.₂₅Ga₀.₇₅N", "methods_and_checks": ["Plane-wave PAW DFT, with waves that fade out about a cutoff of 510 eV and end at 561, the one k-point (¼, ¼, ¼) and 0.01 eV of Gaussian smearing. The meta-GGA r²SCAN and the screened hybrid HSE06 each relaxed all the atoms, at a fixed lattice. The learned potential PET-MAD proposed the forms. Each defect is in its lowest held charge, and a group such as OH is whole unless a note says otherwise. A layer's band edges are calculated apart, in the same functional on a k-mesh, and lined up by the potential at its inner atoms. They are the bulk material's, and lack a thin layer's confinement, though a monolayer's are those of the lone sheet. A crystal's have r²SCAN's shift from spin–orbit coupling, which nothing else has, and a glass's lie in the tails of its bands. Against 10 measured activation energies of H₂'s reaction with dangling bonds and of the H's loss, with zero-point terms, HSE06 was 0.35 eV off on average (16% of their size). That missed our marks, but beat predicting no change between like cases. The others' mean misses were: HISS 0.36 eV (17%), r²SCAN 0.39 eV (18%). At the Si and Ge of a channel, its barriers counted from H₂ in the gas were on average 0.33 eV too low (21%), and its energies to free an H atom 0.48 eV too high (18%). Some of the measured barriers count from H₂ dissolved in the oxide, which could move that first error by 0.1 eV (6%) either way. Those are all in Si, SiGe, SiC or SiO₂, and no other material's, passivant's or step's energy was checked. r²SCAN's anharmonic X–H stretches were on average 2.6% from 12 measured ones, some of them on free surfaces. That failed our check, as it did no better between like cases than predicting no change. Against 10 measured levels of dangling bonds at Si and SiC under SiO₂, HSE06 was 0.58 eV off on average (28% of the gap). That failed our check, as it did no better between like cases than predicting no change. On Si its +1/0 levels were on average 0.31 eV too low (28%), and its 0/−1 levels 0.13 eV too high (12%). On SiC those of a C adatom over a second-layer C, which may not be the measured centre, were 2.01 eV too high (62%). On the hollow site, which was tried afterwards, its +1/0 level was 0.43 eV too low (13%), and its 0/−1 level 0.92 eV too high (28%). Against 46 measured levels of main-group defects in bulk crystals, placed in the middle of such stacks' channels, HSE06 gave a value for 43, and was 0.13 eV off on average (7% of the gap). That missed our marks, but beat predicting no change between like cases. Against 24 measured levels of transition metals placed likewise, HSE06 was 0.18 eV off on average (13% of the gap). That passed our check. Against 9 measured levels in insulators, which are less surely assigned, HSE06 gave a value for 7, and was 0.54 eV off on average (8% of the insulator's calculated gap), mostly too low. That missed our marks, but beat predicting no change between like cases. Against 36 measured valence offsets at insulators, HSE06 was 0.73 eV off on average (36% of their size), mostly too low. That missed our marks, but beat predicting no change between like cases. HSE06's isotropic hyperfine couplings were a median of 22% from 9 measured ones. That missed our marks, but beat predicting no change between like cases. For SiO₂ on the polar faces of Al₀.₂₅Ga₀.₇₅N, the HSE06 barrier for holes from Al₀.₂₅Ga₀.₇₅N into amorphous SiO₂, at its (0001) face, is 2.27 eV (70%) under one laboratory's measurement."], "members": [{"member": "2 F", "note": "At mid-gap HSE06 has the charge +1 when bare, and +1 with the passivant. Bare: In HSE06's charge +3, +2, +1, 0, −1 and −2 a neighbouring O has moved into the vacant site and left its own, which makes another defect. So a level between such a charge and another joins two different defects. Bare: In HSE06 these atoms have left their sites in the clean stack, by up to 2.4 Å: in charge −3, O261. The energies and levels of such a charge include that rearrangement. Bare: In HSE06's charge +3, +2 and +1 one of the stack's own H atoms has left its bond (Ga138–H156), which makes another defect. Its energy and levels include that reaction. With the passivant: In HSE06 these atoms have left their sites in the clean stack, by up to 1.7 Å: in charge +1, O154. The energies and levels of such a charge include that rearrangement. With the passivant: In HSE06's charge +1 one of the stack's own H atoms has left its bond (Ga138–H156), which makes another defect. Its energy and levels include that reaction.", "HSE06": 9.02, "HISS": 9.25, "r²SCAN": 9.58}, {"member": "2 H", "note": "At mid-gap HSE06 has the charge +1 when bare, and +1 with the passivant. In HSE06's charge +3 the passivant has left the vacancy's neighbours, and bonds only to O241 and N134. The stack's own O261 lies within 1.2 Å of the vacant site, so that charge's energies and levels aren't those of an open vacancy. In HSE06's charge +2 the passivant has left the vacancy's neighbours, and bonds only to O241 and N134. The stack's own O261 lies within 1.2 Å of the vacant site, so that charge's energies and levels aren't those of an open vacancy. In HSE06's charge +1 the passivant has left the defect's own atoms, and bonds to N134 and Ga142. In HSE06's charge 0 the passivant has left the defect's own atoms, and bonds to N134 and Ga142. In HSE06's charge −1 the passivant has left the defect's own atoms, and bonds to N134 and Ga142. Bare: In HSE06's charge +3, +2, +1, 0, −1 and −2 a neighbouring O has moved into the vacant site and left its own, which makes another defect. So a level between such a charge and another joins two different defects. Bare: In HSE06 these atoms have left their sites in the clean stack, by up to 2.4 Å: in charge −3, O261. The energies and levels of such a charge include that rearrangement. Bare: In HSE06's charge +3, +2 and +1 one of the stack's own H atoms has left its bond (Ga138–H156), which makes another defect. Its energy and levels include that reaction. With the passivant: In HSE06's charge +3, +2, +1 and 0 a neighbouring O has moved into the vacant site and left its own, which makes another defect. So a level between such a charge and another joins two different defects. With the passivant: In HSE06 these atoms have left their sites in the clean stack, by up to 2.4 Å: in charge +3, +2, +1 and 0, Ga139; in charge −1, O261. The energies and levels of such a charge include that rearrangement. With the passivant: In HSE06's charge +3 and +2 one of the stack's own H atoms has left its bond (Ga138–H156), which makes another defect. Its energy and levels include that reaction.", "HSE06": 4.98, "HISS": 5.21, "r²SCAN": 5.13}, {"member": "Cl", "note": "At mid-gap HSE06 has the charge +1 when bare, and +2 with the passivant. Bare: In HSE06's charge +3, +2, +1, 0, −1 and −2 a neighbouring O has moved into the vacant site and left its own, which makes another defect. So a level between such a charge and another joins two different defects. Bare: In HSE06 these atoms have left their sites in the clean stack, by up to 2.4 Å: in charge −3, O261. The energies and levels of such a charge include that rearrangement. Bare: In HSE06's charge +3, +2 and +1 one of the stack's own H atoms has left its bond (Ga138–H156), which makes another defect. Its energy and levels include that reaction. With the passivant: In HSE06 these atoms have left their sites in the clean stack, by up to 3.5 Å: in charge 0 and −1, Ga137; in charge −2, Cl267 and Ga137. The energies and levels of such a charge include that rearrangement. ", "r²SCAN": 1.42}, {"member": "F", "note": "At mid-gap HSE06 has the charge +1 when bare, and +2 with the passivant. Bare: In HSE06's charge +3, +2, +1, 0, −1 and −2 a neighbouring O has moved into the vacant site and left its own, which makes another defect. So a level between such a charge and another joins two different defects. Bare: In HSE06 these atoms have left their sites in the clean stack, by up to 2.4 Å: in charge −3, O261. The energies and levels of such a charge include that rearrangement. Bare: In HSE06's charge +3, +2 and +1 one of the stack's own H atoms has left its bond (Ga138–H156), which makes another defect. Its energy and levels include that reaction. With the passivant: In HSE06 these atoms have left their sites in the clean stack, by up to 1.6 Å: in charge 0, F267. The energies and levels of such a charge include that rearrangement. With the passivant: In HSE06's charge +2 one of the stack's own H atoms has left its bond (Ga138–H156), which makes another defect. Its energy and levels include that reaction.", "HISS": 4.06, "r²SCAN": 3.89}, {"member": "H", "note": "At mid-gap HSE06 has the charge +1 when bare, and +2 with the passivant. In HSE06's charge +4 the passivant has left the vacancy's neighbours, and bonds only to O151. The stack's own O261 lies within 1.2 Å of the vacant site, so that charge's energies and levels aren't those of an open vacancy. In HSE06's charge +3 the passivant has left the vacancy's neighbours, and bonds only to O151. The stack's own O261 lies within 1.2 Å of the vacant site, so that charge's energies and levels aren't those of an open vacancy. In HSE06's charge +2 the passivant has left the vacancy's neighbours, and bonds only to O151. The stack's own O261 lies within 1.2 Å of the vacant site, so that charge's energies and levels aren't those of an open vacancy. In HSE06's charge +1 the passivant has left the vacancy's neighbours, and bonds only to O151. The stack's own O261 lies within 1.2 Å of the vacant site, so that charge's energies and levels aren't those of an open vacancy. Bare: In HSE06's charge +3, +2, +1, 0, −1 and −2 a neighbouring O has moved into the vacant site and left its own, which makes another defect. So a level between such a charge and another joins two different defects. Bare: In HSE06 these atoms have left their sites in the clean stack, by up to 2.4 Å: in charge −3, O261. The energies and levels of such a charge include that rearrangement. Bare: In HSE06's charge +3, +2 and +1 one of the stack's own H atoms has left its bond (Ga138–H156), which makes another defect. Its energy and levels include that reaction. With the passivant: In HSE06 these atoms have left their sites in the clean stack, by up to 4.4 Å: in charge +4, +3, +2 and +1, O261; in charge 0, −1 and −2, H267 and O261. The energies and levels of such a charge include that rearrangement. With the passivant: In HSE06's charge +4, +3 and +2 one of the stack's own H atoms has left its bond (Ga138–H156), which makes another defect. Its energy and levels include that reaction. With the passivant: In HSE06's charge 0, −1 and −2 the H is a hydride on Ga142, over 4 Å from the vacant site, and not on the vacancy's own atoms. "}, {"member": "O", "note": "At mid-gap HSE06 has the charge +1 when bare, and +1 with the passivant. Bare: In HSE06's charge +3, +2, +1, 0, −1 and −2 a neighbouring O has moved into the vacant site and left its own, which makes another defect. So a level between such a charge and another joins two different defects. Bare: In HSE06 these atoms have left their sites in the clean stack, by up to 2.4 Å: in charge −3, O261. The energies and levels of such a charge include that rearrangement. Bare: In HSE06's charge +3, +2 and +1 one of the stack's own H atoms has left its bond (Ga138–H156), which makes another defect. Its energy and levels include that reaction.", "HSE06": 6.51, "HISS": 6.63, "r²SCAN": 6.86}]}, {"quantity": "the energy that passivation takes up, in eV, with atoms exchanged with their elements and the Fermi level at mid-gap in Al₀.₂₅Ga₀.₇₅N", "methods_and_checks": ["Plane-wave PAW DFT, with waves that fade out about a cutoff of 510 eV and end at 561, the one k-point (¼, ¼, ¼) and 0.01 eV of Gaussian smearing. The meta-GGA r²SCAN and the screened hybrid HSE06 each relaxed all the atoms, at a fixed lattice. The learned potential PET-MAD proposed the forms. Each defect is in its lowest held charge, and a group such as OH is whole unless a note says otherwise. A layer's band edges are calculated apart, in the same functional on a k-mesh, and lined up by the potential at its inner atoms. They are the bulk material's, and lack a thin layer's confinement, though a monolayer's are those of the lone sheet. A crystal's have r²SCAN's shift from spin–orbit coupling, which nothing else has, and a glass's lie in the tails of its bands. Against 10 measured activation energies of H₂'s reaction with dangling bonds and of the H's loss, with zero-point terms, HSE06 was 0.35 eV off on average (16% of their size). That missed our marks, but beat predicting no change between like cases. The others' mean misses were: HISS 0.36 eV (17%), r²SCAN 0.39 eV (18%). At the Si and Ge of a channel, its barriers counted from H₂ in the gas were on average 0.33 eV too low (21%), and its energies to free an H atom 0.48 eV too high (18%). Some of the measured barriers count from H₂ dissolved in the oxide, which could move that first error by 0.1 eV (6%) either way. Those are all in Si, SiGe, SiC or SiO₂, and no other material's, passivant's or step's energy was checked. r²SCAN's anharmonic X–H stretches were on average 2.6% from 12 measured ones, some of them on free surfaces. That failed our check, as it did no better between like cases than predicting no change. Against 10 measured levels of dangling bonds at Si and SiC under SiO₂, HSE06 was 0.58 eV off on average (28% of the gap). That failed our check, as it did no better between like cases than predicting no change. On Si its +1/0 levels were on average 0.31 eV too low (28%), and its 0/−1 levels 0.13 eV too high (12%). On SiC those of a C adatom over a second-layer C, which may not be the measured centre, were 2.01 eV too high (62%). On the hollow site, which was tried afterwards, its +1/0 level was 0.43 eV too low (13%), and its 0/−1 level 0.92 eV too high (28%). Against 46 measured levels of main-group defects in bulk crystals, placed in the middle of such stacks' channels, HSE06 gave a value for 43, and was 0.13 eV off on average (7% of the gap). That missed our marks, but beat predicting no change between like cases. Against 24 measured levels of transition metals placed likewise, HSE06 was 0.18 eV off on average (13% of the gap). That passed our check. Against 9 measured levels in insulators, which are less surely assigned, HSE06 gave a value for 7, and was 0.54 eV off on average (8% of the insulator's calculated gap), mostly too low. That missed our marks, but beat predicting no change between like cases. Against 36 measured valence offsets at insulators, HSE06 was 0.73 eV off on average (36% of their size), mostly too low. That missed our marks, but beat predicting no change between like cases. HSE06's isotropic hyperfine couplings were a median of 22% from 9 measured ones. That missed our marks, but beat predicting no change between like cases. For SiO₂ on the polar faces of Al₀.₂₅Ga₀.₇₅N, the HSE06 barrier for holes from Al₀.₂₅Ga₀.₇₅N into amorphous SiO₂, at its (0001) face, is 2.27 eV (70%) under one laboratory's measurement."], "members": [{"member": "2 F", "note": "At mid-gap HSE06 has the charge +1 when bare, and +1 with the passivant. Bare: In HSE06's charge +3, +2, +1, 0, −1 and −2 a neighbouring O has moved into the vacant site and left its own, which makes another defect. So a level between such a charge and another joins two different defects. Bare: In HSE06 these atoms have left their sites in the clean stack, by up to 2.4 Å: in charge −3, O261. The energies and levels of such a charge include that rearrangement. Bare: In HSE06's charge +3, +2 and +1 one of the stack's own H atoms has left its bond (Ga138–H156), which makes another defect. Its energy and levels include that reaction. With the passivant: In HSE06 these atoms have left their sites in the clean stack, by up to 1.7 Å: in charge +1, O154. The energies and levels of such a charge include that rearrangement. With the passivant: In HSE06's charge +1 one of the stack's own H atoms has left its bond (Ga138–H156), which makes another defect. Its energy and levels include that reaction.", "HSE06": -7.46, "HISS": -7.95, "r²SCAN": -7.86}, {"member": "2 H", "note": "At mid-gap HSE06 has the charge +1 when bare, and +1 with the passivant. In HSE06's charge +3 the passivant has left the vacancy's neighbours, and bonds only to O241 and N134. The stack's own O261 lies within 1.2 Å of the vacant site, so that charge's energies and levels aren't those of an open vacancy. In HSE06's charge +2 the passivant has left the vacancy's neighbours, and bonds only to O241 and N134. The stack's own O261 lies within 1.2 Å of the vacant site, so that charge's energies and levels aren't those of an open vacancy. In HSE06's charge +1 the passivant has left the defect's own atoms, and bonds to N134 and Ga142. In HSE06's charge 0 the passivant has left the defect's own atoms, and bonds to N134 and Ga142. In HSE06's charge −1 the passivant has left the defect's own atoms, and bonds to N134 and Ga142. Bare: In HSE06's charge +3, +2, +1, 0, −1 and −2 a neighbouring O has moved into the vacant site and left its own, which makes another defect. So a level between such a charge and another joins two different defects. Bare: In HSE06 these atoms have left their sites in the clean stack, by up to 2.4 Å: in charge −3, O261. The energies and levels of such a charge include that rearrangement. Bare: In HSE06's charge +3, +2 and +1 one of the stack's own H atoms has left its bond (Ga138–H156), which makes another defect. Its energy and levels include that reaction. With the passivant: In HSE06's charge +3, +2, +1 and 0 a neighbouring O has moved into the vacant site and left its own, which makes another defect. So a level between such a charge and another joins two different defects. With the passivant: In HSE06 these atoms have left their sites in the clean stack, by up to 2.4 Å: in charge +3, +2, +1 and 0, Ga139; in charge −1, O261. The energies and levels of such a charge include that rearrangement. With the passivant: In HSE06's charge +3 and +2 one of the stack's own H atoms has left its bond (Ga138–H156), which makes another defect. Its energy and levels include that reaction.", "HSE06": -0.45, "HISS": -0.69, "r²SCAN": -0.46}, {"member": "Cl", "note": "At mid-gap HSE06 has the charge +1 when bare, and +2 with the passivant. Bare: In HSE06's charge +3, +2, +1, 0, −1 and −2 a neighbouring O has moved into the vacant site and left its own, which makes another defect. So a level between such a charge and another joins two different defects. Bare: In HSE06 these atoms have left their sites in the clean stack, by up to 2.4 Å: in charge −3, O261. The energies and levels of such a charge include that rearrangement. Bare: In HSE06's charge +3, +2 and +1 one of the stack's own H atoms has left its bond (Ga138–H156), which makes another defect. Its energy and levels include that reaction. With the passivant: In HSE06 these atoms have left their sites in the clean stack, by up to 3.5 Å: in charge 0 and −1, Ga137; in charge −2, Cl267 and Ga137. The energies and levels of such a charge include that rearrangement. ", "HSE06": -0.01}, {"member": "F", "note": "At mid-gap HSE06 has the charge +1 when bare, and +2 with the passivant. Bare: In HSE06's charge +3, +2, +1, 0, −1 and −2 a neighbouring O has moved into the vacant site and left its own, which makes another defect. So a level between such a charge and another joins two different defects. Bare: In HSE06 these atoms have left their sites in the clean stack, by up to 2.4 Å: in charge −3, O261. The energies and levels of such a charge include that rearrangement. Bare: In HSE06's charge +3, +2 and +1 one of the stack's own H atoms has left its bond (Ga138–H156), which makes another defect. Its energy and levels include that reaction. With the passivant: In HSE06 these atoms have left their sites in the clean stack, by up to 1.6 Å: in charge 0, F267. The energies and levels of such a charge include that rearrangement. With the passivant: In HSE06's charge +2 one of the stack's own H atoms has left its bond (Ga138–H156), which makes another defect. Its energy and levels include that reaction.", "HSE06": -3.05, "HISS": -3.41, "r²SCAN": -3.04}, {"member": "H", "note": "At mid-gap HSE06 has the charge +1 when bare, and +2 with the passivant. In HSE06's charge +4 the passivant has left the vacancy's neighbours, and bonds only to O151. The stack's own O261 lies within 1.2 Å of the vacant site, so that charge's energies and levels aren't those of an open vacancy. In HSE06's charge +3 the passivant has left the vacancy's neighbours, and bonds only to O151. The stack's own O261 lies within 1.2 Å of the vacant site, so that charge's energies and levels aren't those of an open vacancy. In HSE06's charge +2 the passivant has left the vacancy's neighbours, and bonds only to O151. The stack's own O261 lies within 1.2 Å of the vacant site, so that charge's energies and levels aren't those of an open vacancy. In HSE06's charge +1 the passivant has left the vacancy's neighbours, and bonds only to O151. The stack's own O261 lies within 1.2 Å of the vacant site, so that charge's energies and levels aren't those of an open vacancy. Bare: In HSE06's charge +3, +2, +1, 0, −1 and −2 a neighbouring O has moved into the vacant site and left its own, which makes another defect. So a level between such a charge and another joins two different defects. Bare: In HSE06 these atoms have left their sites in the clean stack, by up to 2.4 Å: in charge −3, O261. The energies and levels of such a charge include that rearrangement. Bare: In HSE06's charge +3, +2 and +1 one of the stack's own H atoms has left its bond (Ga138–H156), which makes another defect. Its energy and levels include that reaction. With the passivant: In HSE06 these atoms have left their sites in the clean stack, by up to 4.4 Å: in charge +4, +3, +2 and +1, O261; in charge 0, −1 and −2, H267 and O261. The energies and levels of such a charge include that rearrangement. With the passivant: In HSE06's charge +4, +3 and +2 one of the stack's own H atoms has left its bond (Ga138–H156), which makes another defect. Its energy and levels include that reaction. With the passivant: In HSE06's charge 0, −1 and −2 the H is a hydride on Ga142, over 4 Å from the vacant site, and not on the vacancy's own atoms. "}, {"member": "O", "note": "At mid-gap HSE06 has the charge +1 when bare, and +1 with the passivant. Bare: In HSE06's charge +3, +2, +1, 0, −1 and −2 a neighbouring O has moved into the vacant site and left its own, which makes another defect. So a level between such a charge and another joins two different defects. Bare: In HSE06 these atoms have left their sites in the clean stack, by up to 2.4 Å: in charge −3, O261. The energies and levels of such a charge include that rearrangement. Bare: In HSE06's charge +3, +2 and +1 one of the stack's own H atoms has left its bond (Ga138–H156), which makes another defect. Its energy and levels include that reaction.", "HSE06": -3.79, "HISS": -4.1, "r²SCAN": -4.03}]}, {"quantity": "the level +1/0 with the passivant, in eV over the valence edge of Al₀.₂₅Ga₀.₇₅N", "methods_and_checks": ["Plane-wave PAW DFT, with waves that fade out about a cutoff of 510 eV and end at 561, the one k-point (¼, ¼, ¼) and 0.01 eV of Gaussian smearing. The meta-GGA r²SCAN and the screened hybrid HSE06 each relaxed all the atoms, at a fixed lattice. The learned potential PET-MAD proposed the forms. Each defect is in its lowest held charge, and a group such as OH is whole unless a note says otherwise. A layer's band edges are calculated apart, in the same functional on a k-mesh, and lined up by the potential at its inner atoms. They are the bulk material's, and lack a thin layer's confinement, though a monolayer's are those of the lone sheet. A crystal's have r²SCAN's shift from spin–orbit coupling, which nothing else has, and a glass's lie in the tails of its bands. Against 10 measured activation energies of H₂'s reaction with dangling bonds and of the H's loss, with zero-point terms, HSE06 was 0.35 eV off on average (16% of their size). That missed our marks, but beat predicting no change between like cases. The others' mean misses were: HISS 0.36 eV (17%), r²SCAN 0.39 eV (18%). At the Si and Ge of a channel, its barriers counted from H₂ in the gas were on average 0.33 eV too low (21%), and its energies to free an H atom 0.48 eV too high (18%). Some of the measured barriers count from H₂ dissolved in the oxide, which could move that first error by 0.1 eV (6%) either way. Those are all in Si, SiGe, SiC or SiO₂, and no other material's, passivant's or step's energy was checked. r²SCAN's anharmonic X–H stretches were on average 2.6% from 12 measured ones, some of them on free surfaces. That failed our check, as it did no better between like cases than predicting no change. Against 10 measured levels of dangling bonds at Si and SiC under SiO₂, HSE06 was 0.58 eV off on average (28% of the gap). That failed our check, as it did no better between like cases than predicting no change. On Si its +1/0 levels were on average 0.31 eV too low (28%), and its 0/−1 levels 0.13 eV too high (12%). On SiC those of a C adatom over a second-layer C, which may not be the measured centre, were 2.01 eV too high (62%). On the hollow site, which was tried afterwards, its +1/0 level was 0.43 eV too low (13%), and its 0/−1 level 0.92 eV too high (28%). Against 46 measured levels of main-group defects in bulk crystals, placed in the middle of such stacks' channels, HSE06 gave a value for 43, and was 0.13 eV off on average (7% of the gap). That missed our marks, but beat predicting no change between like cases. Against 24 measured levels of transition metals placed likewise, HSE06 was 0.18 eV off on average (13% of the gap). That passed our check. Against 9 measured levels in insulators, which are less surely assigned, HSE06 gave a value for 7, and was 0.54 eV off on average (8% of the insulator's calculated gap), mostly too low. That missed our marks, but beat predicting no change between like cases. Against 36 measured valence offsets at insulators, HSE06 was 0.73 eV off on average (36% of their size), mostly too low. That missed our marks, but beat predicting no change between like cases. HSE06's isotropic hyperfine couplings were a median of 22% from 9 measured ones. That missed our marks, but beat predicting no change between like cases. For SiO₂ on the polar faces of Al₀.₂₅Ga₀.₇₅N, the HSE06 barrier for holes from Al₀.₂₅Ga₀.₇₅N into amorphous SiO₂, at its (0001) face, is 2.27 eV (70%) under one laboratory's measurement."], "members": [{"member": "2 F", "note": "In HSE06 these two charges are never the lowest together. Bare: In HSE06's charge +3, +2, +1, 0, −1 and −2 a neighbouring O has moved into the vacant site and left its own, which makes another defect. So a level between such a charge and another joins two different defects. Bare: In HSE06 these atoms have left their sites in the clean stack, by up to 2.4 Å: in charge −3, O261. The energies and levels of such a charge include that rearrangement. Bare: In HSE06's charge +3, +2 and +1 one of the stack's own H atoms has left its bond (Ga138–H156), which makes another defect. Its energy and levels include that reaction. With the passivant: In HSE06 these atoms have left their sites in the clean stack, by up to 1.7 Å: in charge +1, O154. The energies and levels of such a charge include that rearrangement. With the passivant: In HSE06's charge +1 one of the stack's own H atoms has left its bond (Ga138–H156), which makes another defect. Its energy and levels include that reaction.", "HSE06": 2.9, "HISS": 3.25, "TASK": 2.47, "r²SCAN": 2.24}, {"member": "2 H", "note": "In HSE06's charge +3 the passivant has left the vacancy's neighbours, and bonds only to O241 and N134. The stack's own O261 lies within 1.2 Å of the vacant site, so that charge's energies and levels aren't those of an open vacancy. In HSE06's charge +2 the passivant has left the vacancy's neighbours, and bonds only to O241 and N134. The stack's own O261 lies within 1.2 Å of the vacant site, so that charge's energies and levels aren't those of an open vacancy. In HSE06's charge +1 the passivant has left the defect's own atoms, and bonds to N134 and Ga142. In HSE06's charge 0 the passivant has left the defect's own atoms, and bonds to N134 and Ga142. In HSE06's charge −1 the passivant has left the defect's own atoms, and bonds to N134 and Ga142. Bare: In HSE06's charge +3, +2, +1, 0, −1 and −2 a neighbouring O has moved into the vacant site and left its own, which makes another defect. So a level between such a charge and another joins two different defects. Bare: In HSE06 these atoms have left their sites in the clean stack, by up to 2.4 Å: in charge −3, O261. The energies and levels of such a charge include that rearrangement. Bare: In HSE06's charge +3, +2 and +1 one of the stack's own H atoms has left its bond (Ga138–H156), which makes another defect. Its energy and levels include that reaction. With the passivant: In HSE06's charge +3, +2, +1 and 0 a neighbouring O has moved into the vacant site and left its own, which makes another defect. So a level between such a charge and another joins two different defects. With the passivant: In HSE06 these atoms have left their sites in the clean stack, by up to 2.4 Å: in charge +3, +2, +1 and 0, Ga139; in charge −1, O261. The energies and levels of such a charge include that rearrangement. With the passivant: In HSE06's charge +3 and +2 one of the stack's own H atoms has left its bond (Ga138–H156), which makes another defect. Its energy and levels include that reaction.", "HSE06": 3.01, "HISS": 3.49, "TASK": 2.38, "r²SCAN": 2.3}, {"member": "Cl", "note": "Bare: In HSE06's charge +3, +2, +1, 0, −1 and −2 a neighbouring O has moved into the vacant site and left its own, which makes another defect. So a level between such a charge and another joins two different defects. Bare: In HSE06 these atoms have left their sites in the clean stack, by up to 2.4 Å: in charge −3, O261. The energies and levels of such a charge include that rearrangement. Bare: In HSE06's charge +3, +2 and +1 one of the stack's own H atoms has left its bond (Ga138–H156), which makes another defect. Its energy and levels include that reaction. With the passivant: In HSE06 these atoms have left their sites in the clean stack, by up to 3.5 Å: in charge 0 and −1, Ga137; in charge −2, Cl267 and Ga137. The energies and levels of such a charge include that rearrangement. ", "HSE06": 2.34, "HISS": 2.84, "TASK": 1.97, "r²SCAN": 1.78}, {"member": "F", "note": "In HSE06 these two charges are never the lowest together. Bare: In HSE06's charge +3, +2, +1, 0, −1 and −2 a neighbouring O has moved into the vacant site and left its own, which makes another defect. So a level between such a charge and another joins two different defects. Bare: In HSE06 these atoms have left their sites in the clean stack, by up to 2.4 Å: in charge −3, O261. The energies and levels of such a charge include that rearrangement. Bare: In HSE06's charge +3, +2 and +1 one of the stack's own H atoms has left its bond (Ga138–H156), which makes another defect. Its energy and levels include that reaction. With the passivant: In HSE06 these atoms have left their sites in the clean stack, by up to 1.6 Å: in charge 0, F267. The energies and levels of such a charge include that rearrangement. With the passivant: In HSE06's charge +2 one of the stack's own H atoms has left its bond (Ga138–H156), which makes another defect. Its energy and levels include that reaction.", "HSE06": 1.58, "HISS": 2.12, "TASK": 1.17, "r²SCAN": 1.04}, {"member": "H", "note": "In HSE06 these two charges are never the lowest together. In HSE06's charge +4 the passivant has left the vacancy's neighbours, and bonds only to O151. The stack's own O261 lies within 1.2 Å of the vacant site, so that charge's energies and levels aren't those of an open vacancy. In HSE06's charge +3 the passivant has left the vacancy's neighbours, and bonds only to O151. The stack's own O261 lies within 1.2 Å of the vacant site, so that charge's energies and levels aren't those of an open vacancy. In HSE06's charge +2 the passivant has left the vacancy's neighbours, and bonds only to O151. The stack's own O261 lies within 1.2 Å of the vacant site, so that charge's energies and levels aren't those of an open vacancy. In HSE06's charge +1 the passivant has left the vacancy's neighbours, and bonds only to O151. The stack's own O261 lies within 1.2 Å of the vacant site, so that charge's energies and levels aren't those of an open vacancy. Bare: In HSE06's charge +3, +2, +1, 0, −1 and −2 a neighbouring O has moved into the vacant site and left its own, which makes another defect. So a level between such a charge and another joins two different defects. Bare: In HSE06 these atoms have left their sites in the clean stack, by up to 2.4 Å: in charge −3, O261. The energies and levels of such a charge include that rearrangement. Bare: In HSE06's charge +3, +2 and +1 one of the stack's own H atoms has left its bond (Ga138–H156), which makes another defect. Its energy and levels include that reaction. With the passivant: In HSE06 these atoms have left their sites in the clean stack, by up to 4.4 Å: in charge +4, +3, +2 and +1, O261; in charge 0, −1 and −2, H267 and O261. The energies and levels of such a charge include that rearrangement. With the passivant: In HSE06's charge +4, +3 and +2 one of the stack's own H atoms has left its bond (Ga138–H156), which makes another defect. Its energy and levels include that reaction. With the passivant: In HSE06's charge 0, −1 and −2 the H is a hydride on Ga142, over 4 Å from the vacant site, and not on the vacancy's own atoms. ", "TASK": 0.7}, {"member": "O", "note": "Bare: In HSE06's charge +3, +2, +1, 0, −1 and −2 a neighbouring O has moved into the vacant site and left its own, which makes another defect. So a level between such a charge and another joins two different defects. Bare: In HSE06 these atoms have left their sites in the clean stack, by up to 2.4 Å: in charge −3, O261. The energies and levels of such a charge include that rearrangement. Bare: In HSE06's charge +3, +2 and +1 one of the stack's own H atoms has left its bond (Ga138–H156), which makes another defect. Its energy and levels include that reaction.", "HSE06": 2.96, "HISS": 3.34, "TASK": 2.51, "r²SCAN": 2.34}]}, {"quantity": "the level 0/−1 with the passivant, in eV over the valence edge of Al₀.₂₅Ga₀.₇₅N", "methods_and_checks": ["Plane-wave PAW DFT, with waves that fade out about a cutoff of 510 eV and end at 561, the one k-point (¼, ¼, ¼) and 0.01 eV of Gaussian smearing. The meta-GGA r²SCAN and the screened hybrid HSE06 each relaxed all the atoms, at a fixed lattice. The learned potential PET-MAD proposed the forms. Each defect is in its lowest held charge, and a group such as OH is whole unless a note says otherwise. A layer's band edges are calculated apart, in the same functional on a k-mesh, and lined up by the potential at its inner atoms. They are the bulk material's, and lack a thin layer's confinement, though a monolayer's are those of the lone sheet. A crystal's have r²SCAN's shift from spin–orbit coupling, which nothing else has, and a glass's lie in the tails of its bands. Against 10 measured activation energies of H₂'s reaction with dangling bonds and of the H's loss, with zero-point terms, HSE06 was 0.35 eV off on average (16% of their size). That missed our marks, but beat predicting no change between like cases. The others' mean misses were: HISS 0.36 eV (17%), r²SCAN 0.39 eV (18%). At the Si and Ge of a channel, its barriers counted from H₂ in the gas were on average 0.33 eV too low (21%), and its energies to free an H atom 0.48 eV too high (18%). Some of the measured barriers count from H₂ dissolved in the oxide, which could move that first error by 0.1 eV (6%) either way. Those are all in Si, SiGe, SiC or SiO₂, and no other material's, passivant's or step's energy was checked. r²SCAN's anharmonic X–H stretches were on average 2.6% from 12 measured ones, some of them on free surfaces. That failed our check, as it did no better between like cases than predicting no change. Against 10 measured levels of dangling bonds at Si and SiC under SiO₂, HSE06 was 0.58 eV off on average (28% of the gap). That failed our check, as it did no better between like cases than predicting no change. On Si its +1/0 levels were on average 0.31 eV too low (28%), and its 0/−1 levels 0.13 eV too high (12%). On SiC those of a C adatom over a second-layer C, which may not be the measured centre, were 2.01 eV too high (62%). On the hollow site, which was tried afterwards, its +1/0 level was 0.43 eV too low (13%), and its 0/−1 level 0.92 eV too high (28%). Against 46 measured levels of main-group defects in bulk crystals, placed in the middle of such stacks' channels, HSE06 gave a value for 43, and was 0.13 eV off on average (7% of the gap). That missed our marks, but beat predicting no change between like cases. Against 24 measured levels of transition metals placed likewise, HSE06 was 0.18 eV off on average (13% of the gap). That passed our check. Against 9 measured levels in insulators, which are less surely assigned, HSE06 gave a value for 7, and was 0.54 eV off on average (8% of the insulator's calculated gap), mostly too low. That missed our marks, but beat predicting no change between like cases. Against 36 measured valence offsets at insulators, HSE06 was 0.73 eV off on average (36% of their size), mostly too low. That missed our marks, but beat predicting no change between like cases. HSE06's isotropic hyperfine couplings were a median of 22% from 9 measured ones. That missed our marks, but beat predicting no change between like cases. For SiO₂ on the polar faces of Al₀.₂₅Ga₀.₇₅N, the HSE06 barrier for holes from Al₀.₂₅Ga₀.₇₅N into amorphous SiO₂, at its (0001) face, is 2.27 eV (70%) under one laboratory's measurement."], "members": [{"member": "2 F", "note": "In HSE06 these two charges are never the lowest together. Bare: In HSE06's charge +3, +2, +1, 0, −1 and −2 a neighbouring O has moved into the vacant site and left its own, which makes another defect. So a level between such a charge and another joins two different defects. Bare: In HSE06 these atoms have left their sites in the clean stack, by up to 2.4 Å: in charge −3, O261. The energies and levels of such a charge include that rearrangement. Bare: In HSE06's charge +3, +2 and +1 one of the stack's own H atoms has left its bond (Ga138–H156), which makes another defect. Its energy and levels include that reaction. With the passivant: In HSE06 these atoms have left their sites in the clean stack, by up to 1.7 Å: in charge +1, O154. The energies and levels of such a charge include that rearrangement. With the passivant: In HSE06's charge +1 one of the stack's own H atoms has left its bond (Ga138–H156), which makes another defect. Its energy and levels include that reaction.", "HSE06": 2.55, "HISS": 3.08, "TASK": 2.37, "r²SCAN": 1.98}, {"member": "2 H", "note": "In HSE06's charge +3 the passivant has left the vacancy's neighbours, and bonds only to O241 and N134. The stack's own O261 lies within 1.2 Å of the vacant site, so that charge's energies and levels aren't those of an open vacancy. In HSE06's charge +2 the passivant has left the vacancy's neighbours, and bonds only to O241 and N134. The stack's own O261 lies within 1.2 Å of the vacant site, so that charge's energies and levels aren't those of an open vacancy. In HSE06's charge +1 the passivant has left the defect's own atoms, and bonds to N134 and Ga142. In HSE06's charge 0 the passivant has left the defect's own atoms, and bonds to N134 and Ga142. In HSE06's charge −1 the passivant has left the defect's own atoms, and bonds to N134 and Ga142. Bare: In HSE06's charge +3, +2, +1, 0, −1 and −2 a neighbouring O has moved into the vacant site and left its own, which makes another defect. So a level between such a charge and another joins two different defects. Bare: In HSE06 these atoms have left their sites in the clean stack, by up to 2.4 Å: in charge −3, O261. The energies and levels of such a charge include that rearrangement. Bare: In HSE06's charge +3, +2 and +1 one of the stack's own H atoms has left its bond (Ga138–H156), which makes another defect. Its energy and levels include that reaction. With the passivant: In HSE06's charge +3, +2, +1 and 0 a neighbouring O has moved into the vacant site and left its own, which makes another defect. So a level between such a charge and another joins two different defects. With the passivant: In HSE06 these atoms have left their sites in the clean stack, by up to 2.4 Å: in charge +3, +2, +1 and 0, Ga139; in charge −1, O261. The energies and levels of such a charge include that rearrangement. With the passivant: In HSE06's charge +3 and +2 one of the stack's own H atoms has left its bond (Ga138–H156), which makes another defect. Its energy and levels include that reaction.", "HSE06": 3.24, "HISS": 3.87, "TASK": 2.86, "r²SCAN": 2.67}, {"member": "H", "note": "In HSE06's charge +4 the passivant has left the vacancy's neighbours, and bonds only to O151. The stack's own O261 lies within 1.2 Å of the vacant site, so that charge's energies and levels aren't those of an open vacancy. In HSE06's charge +3 the passivant has left the vacancy's neighbours, and bonds only to O151. The stack's own O261 lies within 1.2 Å of the vacant site, so that charge's energies and levels aren't those of an open vacancy. In HSE06's charge +2 the passivant has left the vacancy's neighbours, and bonds only to O151. The stack's own O261 lies within 1.2 Å of the vacant site, so that charge's energies and levels aren't those of an open vacancy. In HSE06's charge +1 the passivant has left the vacancy's neighbours, and bonds only to O151. The stack's own O261 lies within 1.2 Å of the vacant site, so that charge's energies and levels aren't those of an open vacancy. Bare: In HSE06's charge +3, +2, +1, 0, −1 and −2 a neighbouring O has moved into the vacant site and left its own, which makes another defect. So a level between such a charge and another joins two different defects. Bare: In HSE06 these atoms have left their sites in the clean stack, by up to 2.4 Å: in charge −3, O261. The energies and levels of such a charge include that rearrangement. Bare: In HSE06's charge +3, +2 and +1 one of the stack's own H atoms has left its bond (Ga138–H156), which makes another defect. Its energy and levels include that reaction. With the passivant: In HSE06 these atoms have left their sites in the clean stack, by up to 4.4 Å: in charge +4, +3, +2 and +1, O261; in charge 0, −1 and −2, H267 and O261. The energies and levels of such a charge include that rearrangement. With the passivant: In HSE06's charge +4, +3 and +2 one of the stack's own H atoms has left its bond (Ga138–H156), which makes another defect. Its energy and levels include that reaction. With the passivant: In HSE06's charge 0, −1 and −2 the H is a hydride on Ga142, over 4 Å from the vacant site, and not on the vacancy's own atoms. "}, {"member": "O", "note": "Bare: In HSE06's charge +3, +2, +1, 0, −1 and −2 a neighbouring O has moved into the vacant site and left its own, which makes another defect. So a level between such a charge and another joins two different defects. Bare: In HSE06 these atoms have left their sites in the clean stack, by up to 2.4 Å: in charge −3, O261. The energies and levels of such a charge include that rearrangement. Bare: In HSE06's charge +3, +2 and +1 one of the stack's own H atoms has left its bond (Ga138–H156), which makes another defect. Its energy and levels include that reaction.", "HSE06": 3.18, "HISS": 3.7, "TASK": 2.92}]}, {"quantity": "the level −1/−2 with the passivant, in eV over the valence edge of Al₀.₂₅Ga₀.₇₅N", "methods_and_checks": ["Plane-wave PAW DFT, with waves that fade out about a cutoff of 510 eV and end at 561, the one k-point (¼, ¼, ¼) and 0.01 eV of Gaussian smearing. The meta-GGA r²SCAN and the screened hybrid HSE06 each relaxed all the atoms, at a fixed lattice. The learned potential PET-MAD proposed the forms. Each defect is in its lowest held charge, and a group such as OH is whole unless a note says otherwise. A layer's band edges are calculated apart, in the same functional on a k-mesh, and lined up by the potential at its inner atoms. They are the bulk material's, and lack a thin layer's confinement, though a monolayer's are those of the lone sheet. A crystal's have r²SCAN's shift from spin–orbit coupling, which nothing else has, and a glass's lie in the tails of its bands. Against 10 measured activation energies of H₂'s reaction with dangling bonds and of the H's loss, with zero-point terms, HSE06 was 0.35 eV off on average (16% of their size). That missed our marks, but beat predicting no change between like cases. The others' mean misses were: HISS 0.36 eV (17%), r²SCAN 0.39 eV (18%). At the Si and Ge of a channel, its barriers counted from H₂ in the gas were on average 0.33 eV too low (21%), and its energies to free an H atom 0.48 eV too high (18%). Some of the measured barriers count from H₂ dissolved in the oxide, which could move that first error by 0.1 eV (6%) either way. Those are all in Si, SiGe, SiC or SiO₂, and no other material's, passivant's or step's energy was checked. r²SCAN's anharmonic X–H stretches were on average 2.6% from 12 measured ones, some of them on free surfaces. That failed our check, as it did no better between like cases than predicting no change. Against 10 measured levels of dangling bonds at Si and SiC under SiO₂, HSE06 was 0.58 eV off on average (28% of the gap). That failed our check, as it did no better between like cases than predicting no change. On Si its +1/0 levels were on average 0.31 eV too low (28%), and its 0/−1 levels 0.13 eV too high (12%). On SiC those of a C adatom over a second-layer C, which may not be the measured centre, were 2.01 eV too high (62%). On the hollow site, which was tried afterwards, its +1/0 level was 0.43 eV too low (13%), and its 0/−1 level 0.92 eV too high (28%). Against 46 measured levels of main-group defects in bulk crystals, placed in the middle of such stacks' channels, HSE06 gave a value for 43, and was 0.13 eV off on average (7% of the gap). That missed our marks, but beat predicting no change between like cases. Against 24 measured levels of transition metals placed likewise, HSE06 was 0.18 eV off on average (13% of the gap). That passed our check. Against 9 measured levels in insulators, which are less surely assigned, HSE06 gave a value for 7, and was 0.54 eV off on average (8% of the insulator's calculated gap), mostly too low. That missed our marks, but beat predicting no change between like cases. Against 36 measured valence offsets at insulators, HSE06 was 0.73 eV off on average (36% of their size), mostly too low. That missed our marks, but beat predicting no change between like cases. HSE06's isotropic hyperfine couplings were a median of 22% from 9 measured ones. That missed our marks, but beat predicting no change between like cases. For SiO₂ on the polar faces of Al₀.₂₅Ga₀.₇₅N, the HSE06 barrier for holes from Al₀.₂₅Ga₀.₇₅N into amorphous SiO₂, at its (0001) face, is 2.27 eV (70%) under one laboratory's measurement."], "members": [{"member": "2 F", "note": "Bare: In HSE06's charge +3, +2, +1, 0, −1 and −2 a neighbouring O has moved into the vacant site and left its own, which makes another defect. So a level between such a charge and another joins two different defects. Bare: In HSE06 these atoms have left their sites in the clean stack, by up to 2.4 Å: in charge −3, O261. The energies and levels of such a charge include that rearrangement. Bare: In HSE06's charge +3, +2 and +1 one of the stack's own H atoms has left its bond (Ga138–H156), which makes another defect. Its energy and levels include that reaction. With the passivant: In HSE06 these atoms have left their sites in the clean stack, by up to 1.7 Å: in charge +1, O154. The energies and levels of such a charge include that rearrangement. With the passivant: In HSE06's charge +1 one of the stack's own H atoms has left its bond (Ga138–H156), which makes another defect. Its energy and levels include that reaction.", "HSE06": 3.89, "HISS": 4.45, "TASK": 3.15, "r²SCAN": 3.24}, {"member": "2 H", "note": "In HSE06's charge +3 the passivant has left the vacancy's neighbours, and bonds only to O241 and N134. The stack's own O261 lies within 1.2 Å of the vacant site, so that charge's energies and levels aren't those of an open vacancy. In HSE06's charge +2 the passivant has left the vacancy's neighbours, and bonds only to O241 and N134. The stack's own O261 lies within 1.2 Å of the vacant site, so that charge's energies and levels aren't those of an open vacancy. In HSE06's charge +1 the passivant has left the defect's own atoms, and bonds to N134 and Ga142. In HSE06's charge 0 the passivant has left the defect's own atoms, and bonds to N134 and Ga142. In HSE06's charge −1 the passivant has left the defect's own atoms, and bonds to N134 and Ga142. Bare: In HSE06's charge +3, +2, +1, 0, −1 and −2 a neighbouring O has moved into the vacant site and left its own, which makes another defect. So a level between such a charge and another joins two different defects. Bare: In HSE06 these atoms have left their sites in the clean stack, by up to 2.4 Å: in charge −3, O261. The energies and levels of such a charge include that rearrangement. Bare: In HSE06's charge +3, +2 and +1 one of the stack's own H atoms has left its bond (Ga138–H156), which makes another defect. Its energy and levels include that reaction. With the passivant: In HSE06's charge +3, +2, +1 and 0 a neighbouring O has moved into the vacant site and left its own, which makes another defect. So a level between such a charge and another joins two different defects. With the passivant: In HSE06 these atoms have left their sites in the clean stack, by up to 2.4 Å: in charge +3, +2, +1 and 0, Ga139; in charge −1, O261. The energies and levels of such a charge include that rearrangement. With the passivant: In HSE06's charge +3 and +2 one of the stack's own H atoms has left its bond (Ga138–H156), which makes another defect. Its energy and levels include that reaction.", "HSE06": 4.38, "HISS": 4.89, "TASK": 3.75, "r²SCAN": 3.72}, {"member": "H", "note": "In HSE06's charge +4 the passivant has left the vacancy's neighbours, and bonds only to O151. The stack's own O261 lies within 1.2 Å of the vacant site, so that charge's energies and levels aren't those of an open vacancy. In HSE06's charge +3 the passivant has left the vacancy's neighbours, and bonds only to O151. The stack's own O261 lies within 1.2 Å of the vacant site, so that charge's energies and levels aren't those of an open vacancy. In HSE06's charge +2 the passivant has left the vacancy's neighbours, and bonds only to O151. The stack's own O261 lies within 1.2 Å of the vacant site, so that charge's energies and levels aren't those of an open vacancy. In HSE06's charge +1 the passivant has left the vacancy's neighbours, and bonds only to O151. The stack's own O261 lies within 1.2 Å of the vacant site, so that charge's energies and levels aren't those of an open vacancy. Bare: In HSE06's charge +3, +2, +1, 0, −1 and −2 a neighbouring O has moved into the vacant site and left its own, which makes another defect. So a level between such a charge and another joins two different defects. Bare: In HSE06 these atoms have left their sites in the clean stack, by up to 2.4 Å: in charge −3, O261. The energies and levels of such a charge include that rearrangement. Bare: In HSE06's charge +3, +2 and +1 one of the stack's own H atoms has left its bond (Ga138–H156), which makes another defect. Its energy and levels include that reaction. With the passivant: In HSE06 these atoms have left their sites in the clean stack, by up to 4.4 Å: in charge +4, +3, +2 and +1, O261; in charge 0, −1 and −2, H267 and O261. The energies and levels of such a charge include that rearrangement. With the passivant: In HSE06's charge +4, +3 and +2 one of the stack's own H atoms has left its bond (Ga138–H156), which makes another defect. Its energy and levels include that reaction. With the passivant: In HSE06's charge 0, −1 and −2 the H is a hydride on Ga142, over 4 Å from the vacant site, and not on the vacancy's own atoms. "}]}, {"quantity": "the level −2/−3 with the passivant, in eV over the valence edge of Al₀.₂₅Ga₀.₇₅N", "methods_and_checks": ["Plane-wave PAW DFT, with waves that fade out about a cutoff of 510 eV and end at 561, the one k-point (¼, ¼, ¼) and 0.01 eV of Gaussian smearing. The meta-GGA r²SCAN and the screened hybrid HSE06 each relaxed all the atoms, at a fixed lattice. The learned potential PET-MAD proposed the forms. Each defect is in its lowest held charge, and a group such as OH is whole unless a note says otherwise. A layer's band edges are calculated apart, in the same functional on a k-mesh, and lined up by the potential at its inner atoms. They are the bulk material's, and lack a thin layer's confinement, though a monolayer's are those of the lone sheet. A crystal's have r²SCAN's shift from spin–orbit coupling, which nothing else has, and a glass's lie in the tails of its bands. Against 10 measured activation energies of H₂'s reaction with dangling bonds and of the H's loss, with zero-point terms, HSE06 was 0.35 eV off on average (16% of their size). That missed our marks, but beat predicting no change between like cases. The others' mean misses were: HISS 0.36 eV (17%), r²SCAN 0.39 eV (18%). At the Si and Ge of a channel, its barriers counted from H₂ in the gas were on average 0.33 eV too low (21%), and its energies to free an H atom 0.48 eV too high (18%). Some of the measured barriers count from H₂ dissolved in the oxide, which could move that first error by 0.1 eV (6%) either way. Those are all in Si, SiGe, SiC or SiO₂, and no other material's, passivant's or step's energy was checked. r²SCAN's anharmonic X–H stretches were on average 2.6% from 12 measured ones, some of them on free surfaces. That failed our check, as it did no better between like cases than predicting no change. Against 10 measured levels of dangling bonds at Si and SiC under SiO₂, HSE06 was 0.58 eV off on average (28% of the gap). That failed our check, as it did no better between like cases than predicting no change. On Si its +1/0 levels were on average 0.31 eV too low (28%), and its 0/−1 levels 0.13 eV too high (12%). On SiC those of a C adatom over a second-layer C, which may not be the measured centre, were 2.01 eV too high (62%). On the hollow site, which was tried afterwards, its +1/0 level was 0.43 eV too low (13%), and its 0/−1 level 0.92 eV too high (28%). Against 46 measured levels of main-group defects in bulk crystals, placed in the middle of such stacks' channels, HSE06 gave a value for 43, and was 0.13 eV off on average (7% of the gap). That missed our marks, but beat predicting no change between like cases. Against 24 measured levels of transition metals placed likewise, HSE06 was 0.18 eV off on average (13% of the gap). That passed our check. Against 9 measured levels in insulators, which are less surely assigned, HSE06 gave a value for 7, and was 0.54 eV off on average (8% of the insulator's calculated gap), mostly too low. That missed our marks, but beat predicting no change between like cases. Against 36 measured valence offsets at insulators, HSE06 was 0.73 eV off on average (36% of their size), mostly too low. That missed our marks, but beat predicting no change between like cases. HSE06's isotropic hyperfine couplings were a median of 22% from 9 measured ones. That missed our marks, but beat predicting no change between like cases. For SiO₂ on the polar faces of Al₀.₂₅Ga₀.₇₅N, the HSE06 barrier for holes from Al₀.₂₅Ga₀.₇₅N into amorphous SiO₂, at its (0001) face, is 2.27 eV (70%) under one laboratory's measurement."], "members": [{"member": "2 F", "note": "Bare: In HSE06's charge +3, +2, +1, 0, −1 and −2 a neighbouring O has moved into the vacant site and left its own, which makes another defect. So a level between such a charge and another joins two different defects. Bare: In HSE06 these atoms have left their sites in the clean stack, by up to 2.4 Å: in charge −3, O261. The energies and levels of such a charge include that rearrangement. Bare: In HSE06's charge +3, +2 and +1 one of the stack's own H atoms has left its bond (Ga138–H156), which makes another defect. Its energy and levels include that reaction. With the passivant: In HSE06 these atoms have left their sites in the clean stack, by up to 1.7 Å: in charge +1, O154. The energies and levels of such a charge include that rearrangement. With the passivant: In HSE06's charge +1 one of the stack's own H atoms has left its bond (Ga138–H156), which makes another defect. Its energy and levels include that reaction.", "HSE06": 4.16, "HISS": 4.77, "TASK": 3.77, "r²SCAN": 3.55}, {"member": "2 H", "note": "In HSE06's charge +3 the passivant has left the vacancy's neighbours, and bonds only to O241 and N134. The stack's own O261 lies within 1.2 Å of the vacant site, so that charge's energies and levels aren't those of an open vacancy. In HSE06's charge +2 the passivant has left the vacancy's neighbours, and bonds only to O241 and N134. The stack's own O261 lies within 1.2 Å of the vacant site, so that charge's energies and levels aren't those of an open vacancy. In HSE06's charge +1 the passivant has left the defect's own atoms, and bonds to N134 and Ga142. In HSE06's charge 0 the passivant has left the defect's own atoms, and bonds to N134 and Ga142. In HSE06's charge −1 the passivant has left the defect's own atoms, and bonds to N134 and Ga142. Bare: In HSE06's charge +3, +2, +1, 0, −1 and −2 a neighbouring O has moved into the vacant site and left its own, which makes another defect. So a level between such a charge and another joins two different defects. Bare: In HSE06 these atoms have left their sites in the clean stack, by up to 2.4 Å: in charge −3, O261. The energies and levels of such a charge include that rearrangement. Bare: In HSE06's charge +3, +2 and +1 one of the stack's own H atoms has left its bond (Ga138–H156), which makes another defect. Its energy and levels include that reaction. With the passivant: In HSE06's charge +3, +2, +1 and 0 a neighbouring O has moved into the vacant site and left its own, which makes another defect. So a level between such a charge and another joins two different defects. With the passivant: In HSE06 these atoms have left their sites in the clean stack, by up to 2.4 Å: in charge +3, +2, +1 and 0, Ga139; in charge −1, O261. The energies and levels of such a charge include that rearrangement. With the passivant: In HSE06's charge +3 and +2 one of the stack's own H atoms has left its bond (Ga138–H156), which makes another defect. Its energy and levels include that reaction.", "HSE06": 4.41, "HISS": 4.95, "TASK": 4.1, "r²SCAN": 3.81}], "agreement": {"margin": 0.05, "HISS against HSE06": {"on_each_member's_sign": {"agree": 2, "disagree": 0}, "on_each_pair's_order": {"agree": 1, "disagree": 0}, "mean_difference": 0.575, "mean_absolute_difference_as_percent_of_the_mean_size": 13.4, "mean_absolute_difference_in_changes_between_members_as_percent_of_their_mean_size": 28.0}, "TASK against HSE06": {"on_each_member's_sign": {"agree": 2, "disagree": 0}, "on_each_pair's_order": {"agree": 1, "disagree": 0}, "mean_difference": -0.35, "mean_absolute_difference_as_percent_of_the_mean_size": 8.2, "mean_absolute_difference_in_changes_between_members_as_percent_of_their_mean_size": 32.0}, "r²SCAN against HSE06": {"on_each_member's_sign": {"agree": 2, "disagree": 0}, "on_each_pair's_order": {"agree": 1, "disagree": 0}, "mean_difference": -0.605, "mean_absolute_difference_as_percent_of_the_mean_size": 14.1, "mean_absolute_difference_in_changes_between_members_as_percent_of_their_mean_size": 4.0}}}, {"quantity": "the level +3/+2 with the passivant, in eV over the valence edge of Al₀.₂₅Ga₀.₇₅N", "methods_and_checks": ["Plane-wave PAW DFT, with waves that fade out about a cutoff of 510 eV and end at 561, the one k-point (¼, ¼, ¼) and 0.01 eV of Gaussian smearing. The meta-GGA r²SCAN and the screened hybrid HSE06 each relaxed all the atoms, at a fixed lattice. The learned potential PET-MAD proposed the forms. Each defect is in its lowest held charge, and a group such as OH is whole unless a note says otherwise. A layer's band edges are calculated apart, in the same functional on a k-mesh, and lined up by the potential at its inner atoms. They are the bulk material's, and lack a thin layer's confinement, though a monolayer's are those of the lone sheet. A crystal's have r²SCAN's shift from spin–orbit coupling, which nothing else has, and a glass's lie in the tails of its bands. Against 10 measured activation energies of H₂'s reaction with dangling bonds and of the H's loss, with zero-point terms, HSE06 was 0.35 eV off on average (16% of their size). That missed our marks, but beat predicting no change between like cases. The others' mean misses were: HISS 0.36 eV (17%), r²SCAN 0.39 eV (18%). At the Si and Ge of a channel, its barriers counted from H₂ in the gas were on average 0.33 eV too low (21%), and its energies to free an H atom 0.48 eV too high (18%). Some of the measured barriers count from H₂ dissolved in the oxide, which could move that first error by 0.1 eV (6%) either way. Those are all in Si, SiGe, SiC or SiO₂, and no other material's, passivant's or step's energy was checked. r²SCAN's anharmonic X–H stretches were on average 2.6% from 12 measured ones, some of them on free surfaces. That failed our check, as it did no better between like cases than predicting no change. Against 10 measured levels of dangling bonds at Si and SiC under SiO₂, HSE06 was 0.58 eV off on average (28% of the gap). That failed our check, as it did no better between like cases than predicting no change. On Si its +1/0 levels were on average 0.31 eV too low (28%), and its 0/−1 levels 0.13 eV too high (12%). On SiC those of a C adatom over a second-layer C, which may not be the measured centre, were 2.01 eV too high (62%). On the hollow site, which was tried afterwards, its +1/0 level was 0.43 eV too low (13%), and its 0/−1 level 0.92 eV too high (28%). Against 46 measured levels of main-group defects in bulk crystals, placed in the middle of such stacks' channels, HSE06 gave a value for 43, and was 0.13 eV off on average (7% of the gap). That missed our marks, but beat predicting no change between like cases. Against 24 measured levels of transition metals placed likewise, HSE06 was 0.18 eV off on average (13% of the gap). That passed our check. Against 9 measured levels in insulators, which are less surely assigned, HSE06 gave a value for 7, and was 0.54 eV off on average (8% of the insulator's calculated gap), mostly too low. That missed our marks, but beat predicting no change between like cases. Against 36 measured valence offsets at insulators, HSE06 was 0.73 eV off on average (36% of their size), mostly too low. That missed our marks, but beat predicting no change between like cases. HSE06's isotropic hyperfine couplings were a median of 22% from 9 measured ones. That missed our marks, but beat predicting no change between like cases. For SiO₂ on the polar faces of Al₀.₂₅Ga₀.₇₅N, the HSE06 barrier for holes from Al₀.₂₅Ga₀.₇₅N into amorphous SiO₂, at its (0001) face, is 2.27 eV (70%) under one laboratory's measurement."], "members": [{"member": "2 H", "note": "In HSE06 these two charges are never the lowest together. In HSE06's charge +3 the passivant has left the vacancy's neighbours, and bonds only to O241 and N134. The stack's own O261 lies within 1.2 Å of the vacant site, so that charge's energies and levels aren't those of an open vacancy. In HSE06's charge +2 the passivant has left the vacancy's neighbours, and bonds only to O241 and N134. The stack's own O261 lies within 1.2 Å of the vacant site, so that charge's energies and levels aren't those of an open vacancy. In HSE06's charge +1 the passivant has left the defect's own atoms, and bonds to N134 and Ga142. In HSE06's charge 0 the passivant has left the defect's own atoms, and bonds to N134 and Ga142. In HSE06's charge −1 the passivant has left the defect's own atoms, and bonds to N134 and Ga142. Bare: In HSE06's charge +3, +2, +1, 0, −1 and −2 a neighbouring O has moved into the vacant site and left its own, which makes another defect. So a level between such a charge and another joins two different defects. Bare: In HSE06 these atoms have left their sites in the clean stack, by up to 2.4 Å: in charge −3, O261. The energies and levels of such a charge include that rearrangement. Bare: In HSE06's charge +3, +2 and +1 one of the stack's own H atoms has left its bond (Ga138–H156), which makes another defect. Its energy and levels include that reaction. With the passivant: In HSE06's charge +3, +2, +1 and 0 a neighbouring O has moved into the vacant site and left its own, which makes another defect. So a level between such a charge and another joins two different defects. With the passivant: In HSE06 these atoms have left their sites in the clean stack, by up to 2.4 Å: in charge +3, +2, +1 and 0, Ga139; in charge −1, O261. The energies and levels of such a charge include that rearrangement. With the passivant: In HSE06's charge +3 and +2 one of the stack's own H atoms has left its bond (Ga138–H156), which makes another defect. Its energy and levels include that reaction."}, {"member": "H", "note": "In HSE06 these two charges are never the lowest together. In HSE06's charge +4 the passivant has left the vacancy's neighbours, and bonds only to O151. The stack's own O261 lies within 1.2 Å of the vacant site, so that charge's energies and levels aren't those of an open vacancy. In HSE06's charge +3 the passivant has left the vacancy's neighbours, and bonds only to O151. The stack's own O261 lies within 1.2 Å of the vacant site, so that charge's energies and levels aren't those of an open vacancy. In HSE06's charge +2 the passivant has left the vacancy's neighbours, and bonds only to O151. The stack's own O261 lies within 1.2 Å of the vacant site, so that charge's energies and levels aren't those of an open vacancy. In HSE06's charge +1 the passivant has left the vacancy's neighbours, and bonds only to O151. The stack's own O261 lies within 1.2 Å of the vacant site, so that charge's energies and levels aren't those of an open vacancy. Bare: In HSE06's charge +3, +2, +1, 0, −1 and −2 a neighbouring O has moved into the vacant site and left its own, which makes another defect. So a level between such a charge and another joins two different defects. Bare: In HSE06 these atoms have left their sites in the clean stack, by up to 2.4 Å: in charge −3, O261. The energies and levels of such a charge include that rearrangement. Bare: In HSE06's charge +3, +2 and +1 one of the stack's own H atoms has left its bond (Ga138–H156), which makes another defect. Its energy and levels include that reaction. With the passivant: In HSE06 these atoms have left their sites in the clean stack, by up to 4.4 Å: in charge +4, +3, +2 and +1, O261; in charge 0, −1 and −2, H267 and O261. The energies and levels of such a charge include that rearrangement. With the passivant: In HSE06's charge +4, +3 and +2 one of the stack's own H atoms has left its bond (Ga138–H156), which makes another defect. Its energy and levels include that reaction. With the passivant: In HSE06's charge 0, −1 and −2 the H is a hydride on Ga142, over 4 Å from the vacant site, and not on the vacancy's own atoms. ", "HSE06": 0.9}]}, {"quantity": "the level +2/+1 with the passivant, in eV over the valence edge of Al₀.₂₅Ga₀.₇₅N", "methods_and_checks": ["Plane-wave PAW DFT, with waves that fade out about a cutoff of 510 eV and end at 561, the one k-point (¼, ¼, ¼) and 0.01 eV of Gaussian smearing. The meta-GGA r²SCAN and the screened hybrid HSE06 each relaxed all the atoms, at a fixed lattice. The learned potential PET-MAD proposed the forms. Each defect is in its lowest held charge, and a group such as OH is whole unless a note says otherwise. A layer's band edges are calculated apart, in the same functional on a k-mesh, and lined up by the potential at its inner atoms. They are the bulk material's, and lack a thin layer's confinement, though a monolayer's are those of the lone sheet. A crystal's have r²SCAN's shift from spin–orbit coupling, which nothing else has, and a glass's lie in the tails of its bands. Against 10 measured activation energies of H₂'s reaction with dangling bonds and of the H's loss, with zero-point terms, HSE06 was 0.35 eV off on average (16% of their size). That missed our marks, but beat predicting no change between like cases. The others' mean misses were: HISS 0.36 eV (17%), r²SCAN 0.39 eV (18%). At the Si and Ge of a channel, its barriers counted from H₂ in the gas were on average 0.33 eV too low (21%), and its energies to free an H atom 0.48 eV too high (18%). Some of the measured barriers count from H₂ dissolved in the oxide, which could move that first error by 0.1 eV (6%) either way. Those are all in Si, SiGe, SiC or SiO₂, and no other material's, passivant's or step's energy was checked. r²SCAN's anharmonic X–H stretches were on average 2.6% from 12 measured ones, some of them on free surfaces. That failed our check, as it did no better between like cases than predicting no change. Against 10 measured levels of dangling bonds at Si and SiC under SiO₂, HSE06 was 0.58 eV off on average (28% of the gap). That failed our check, as it did no better between like cases than predicting no change. On Si its +1/0 levels were on average 0.31 eV too low (28%), and its 0/−1 levels 0.13 eV too high (12%). On SiC those of a C adatom over a second-layer C, which may not be the measured centre, were 2.01 eV too high (62%). On the hollow site, which was tried afterwards, its +1/0 level was 0.43 eV too low (13%), and its 0/−1 level 0.92 eV too high (28%). Against 46 measured levels of main-group defects in bulk crystals, placed in the middle of such stacks' channels, HSE06 gave a value for 43, and was 0.13 eV off on average (7% of the gap). That missed our marks, but beat predicting no change between like cases. Against 24 measured levels of transition metals placed likewise, HSE06 was 0.18 eV off on average (13% of the gap). That passed our check. Against 9 measured levels in insulators, which are less surely assigned, HSE06 gave a value for 7, and was 0.54 eV off on average (8% of the insulator's calculated gap), mostly too low. That missed our marks, but beat predicting no change between like cases. Against 36 measured valence offsets at insulators, HSE06 was 0.73 eV off on average (36% of their size), mostly too low. That missed our marks, but beat predicting no change between like cases. HSE06's isotropic hyperfine couplings were a median of 22% from 9 measured ones. That missed our marks, but beat predicting no change between like cases. For SiO₂ on the polar faces of Al₀.₂₅Ga₀.₇₅N, the HSE06 barrier for holes from Al₀.₂₅Ga₀.₇₅N into amorphous SiO₂, at its (0001) face, is 2.27 eV (70%) under one laboratory's measurement."], "members": [{"member": "2 H", "note": "In HSE06 these two charges are never the lowest together. In HSE06's charge +3 the passivant has left the vacancy's neighbours, and bonds only to O241 and N134. The stack's own O261 lies within 1.2 Å of the vacant site, so that charge's energies and levels aren't those of an open vacancy. In HSE06's charge +2 the passivant has left the vacancy's neighbours, and bonds only to O241 and N134. The stack's own O261 lies within 1.2 Å of the vacant site, so that charge's energies and levels aren't those of an open vacancy. In HSE06's charge +1 the passivant has left the defect's own atoms, and bonds to N134 and Ga142. In HSE06's charge 0 the passivant has left the defect's own atoms, and bonds to N134 and Ga142. In HSE06's charge −1 the passivant has left the defect's own atoms, and bonds to N134 and Ga142. Bare: In HSE06's charge +3, +2, +1, 0, −1 and −2 a neighbouring O has moved into the vacant site and left its own, which makes another defect. So a level between such a charge and another joins two different defects. Bare: In HSE06 these atoms have left their sites in the clean stack, by up to 2.4 Å: in charge −3, O261. The energies and levels of such a charge include that rearrangement. Bare: In HSE06's charge +3, +2 and +1 one of the stack's own H atoms has left its bond (Ga138–H156), which makes another defect. Its energy and levels include that reaction. With the passivant: In HSE06's charge +3, +2, +1 and 0 a neighbouring O has moved into the vacant site and left its own, which makes another defect. So a level between such a charge and another joins two different defects. With the passivant: In HSE06 these atoms have left their sites in the clean stack, by up to 2.4 Å: in charge +3, +2, +1 and 0, Ga139; in charge −1, O261. The energies and levels of such a charge include that rearrangement. With the passivant: In HSE06's charge +3 and +2 one of the stack's own H atoms has left its bond (Ga138–H156), which makes another defect. Its energy and levels include that reaction."}, {"member": "Cl", "note": "Bare: In HSE06's charge +3, +2, +1, 0, −1 and −2 a neighbouring O has moved into the vacant site and left its own, which makes another defect. So a level between such a charge and another joins two different defects. Bare: In HSE06 these atoms have left their sites in the clean stack, by up to 2.4 Å: in charge −3, O261. The energies and levels of such a charge include that rearrangement. Bare: In HSE06's charge +3, +2 and +1 one of the stack's own H atoms has left its bond (Ga138–H156), which makes another defect. Its energy and levels include that reaction. With the passivant: In HSE06 these atoms have left their sites in the clean stack, by up to 3.5 Å: in charge 0 and −1, Ga137; in charge −2, Cl267 and Ga137. The energies and levels of such a charge include that rearrangement. ", "HISS": 2.43, "TASK": 1.65, "r²SCAN": 1.53}, {"member": "F", "note": "In HSE06 these two charges are never the lowest together. Bare: In HSE06's charge +3, +2, +1, 0, −1 and −2 a neighbouring O has moved into the vacant site and left its own, which makes another defect. So a level between such a charge and another joins two different defects. Bare: In HSE06 these atoms have left their sites in the clean stack, by up to 2.4 Å: in charge −3, O261. The energies and levels of such a charge include that rearrangement. Bare: In HSE06's charge +3, +2 and +1 one of the stack's own H atoms has left its bond (Ga138–H156), which makes another defect. Its energy and levels include that reaction. With the passivant: In HSE06 these atoms have left their sites in the clean stack, by up to 1.6 Å: in charge 0, F267. The energies and levels of such a charge include that rearrangement. With the passivant: In HSE06's charge +2 one of the stack's own H atoms has left its bond (Ga138–H156), which makes another defect. Its energy and levels include that reaction.", "HSE06": 2.51, "HISS": 2.98, "TASK": 2.01, "r²SCAN": 1.82}, {"member": "H", "note": "In HSE06 these two charges are never the lowest together. In HSE06's charge +4 the passivant has left the vacancy's neighbours, and bonds only to O151. The stack's own O261 lies within 1.2 Å of the vacant site, so that charge's energies and levels aren't those of an open vacancy. In HSE06's charge +3 the passivant has left the vacancy's neighbours, and bonds only to O151. The stack's own O261 lies within 1.2 Å of the vacant site, so that charge's energies and levels aren't those of an open vacancy. In HSE06's charge +2 the passivant has left the vacancy's neighbours, and bonds only to O151. The stack's own O261 lies within 1.2 Å of the vacant site, so that charge's energies and levels aren't those of an open vacancy. In HSE06's charge +1 the passivant has left the vacancy's neighbours, and bonds only to O151. The stack's own O261 lies within 1.2 Å of the vacant site, so that charge's energies and levels aren't those of an open vacancy. Bare: In HSE06's charge +3, +2, +1, 0, −1 and −2 a neighbouring O has moved into the vacant site and left its own, which makes another defect. So a level between such a charge and another joins two different defects. Bare: In HSE06 these atoms have left their sites in the clean stack, by up to 2.4 Å: in charge −3, O261. The energies and levels of such a charge include that rearrangement. Bare: In HSE06's charge +3, +2 and +1 one of the stack's own H atoms has left its bond (Ga138–H156), which makes another defect. Its energy and levels include that reaction. With the passivant: In HSE06 these atoms have left their sites in the clean stack, by up to 4.4 Å: in charge +4, +3, +2 and +1, O261; in charge 0, −1 and −2, H267 and O261. The energies and levels of such a charge include that rearrangement. With the passivant: In HSE06's charge +4, +3 and +2 one of the stack's own H atoms has left its bond (Ga138–H156), which makes another defect. Its energy and levels include that reaction. With the passivant: In HSE06's charge 0, −1 and −2 the H is a hydride on Ga142, over 4 Å from the vacant site, and not on the vacancy's own atoms. "}]}, {"quantity": "the level +2/0 with the passivant, in eV over the valence edge of Al₀.₂₅Ga₀.₇₅N", "methods_and_checks": ["Plane-wave PAW DFT, with waves that fade out about a cutoff of 510 eV and end at 561, the one k-point (¼, ¼, ¼) and 0.01 eV of Gaussian smearing. The meta-GGA r²SCAN and the screened hybrid HSE06 each relaxed all the atoms, at a fixed lattice. The learned potential PET-MAD proposed the forms. Each defect is in its lowest held charge, and a group such as OH is whole unless a note says otherwise. A layer's band edges are calculated apart, in the same functional on a k-mesh, and lined up by the potential at its inner atoms. They are the bulk material's, and lack a thin layer's confinement, though a monolayer's are those of the lone sheet. A crystal's have r²SCAN's shift from spin–orbit coupling, which nothing else has, and a glass's lie in the tails of its bands. Against 10 measured activation energies of H₂'s reaction with dangling bonds and of the H's loss, with zero-point terms, HSE06 was 0.35 eV off on average (16% of their size). That missed our marks, but beat predicting no change between like cases. The others' mean misses were: HISS 0.36 eV (17%), r²SCAN 0.39 eV (18%). At the Si and Ge of a channel, its barriers counted from H₂ in the gas were on average 0.33 eV too low (21%), and its energies to free an H atom 0.48 eV too high (18%). Some of the measured barriers count from H₂ dissolved in the oxide, which could move that first error by 0.1 eV (6%) either way. Those are all in Si, SiGe, SiC or SiO₂, and no other material's, passivant's or step's energy was checked. r²SCAN's anharmonic X–H stretches were on average 2.6% from 12 measured ones, some of them on free surfaces. That failed our check, as it did no better between like cases than predicting no change. Against 10 measured levels of dangling bonds at Si and SiC under SiO₂, HSE06 was 0.58 eV off on average (28% of the gap). That failed our check, as it did no better between like cases than predicting no change. On Si its +1/0 levels were on average 0.31 eV too low (28%), and its 0/−1 levels 0.13 eV too high (12%). On SiC those of a C adatom over a second-layer C, which may not be the measured centre, were 2.01 eV too high (62%). On the hollow site, which was tried afterwards, its +1/0 level was 0.43 eV too low (13%), and its 0/−1 level 0.92 eV too high (28%). Against 46 measured levels of main-group defects in bulk crystals, placed in the middle of such stacks' channels, HSE06 gave a value for 43, and was 0.13 eV off on average (7% of the gap). That missed our marks, but beat predicting no change between like cases. Against 24 measured levels of transition metals placed likewise, HSE06 was 0.18 eV off on average (13% of the gap). That passed our check. Against 9 measured levels in insulators, which are less surely assigned, HSE06 gave a value for 7, and was 0.54 eV off on average (8% of the insulator's calculated gap), mostly too low. That missed our marks, but beat predicting no change between like cases. Against 36 measured valence offsets at insulators, HSE06 was 0.73 eV off on average (36% of their size), mostly too low. That missed our marks, but beat predicting no change between like cases. HSE06's isotropic hyperfine couplings were a median of 22% from 9 measured ones. That missed our marks, but beat predicting no change between like cases. For SiO₂ on the polar faces of Al₀.₂₅Ga₀.₇₅N, the HSE06 barrier for holes from Al₀.₂₅Ga₀.₇₅N into amorphous SiO₂, at its (0001) face, is 2.27 eV (70%) under one laboratory's measurement."], "members": [{"member": "F", "note": "Bare: In HSE06's charge +3, +2, +1, 0, −1 and −2 a neighbouring O has moved into the vacant site and left its own, which makes another defect. So a level between such a charge and another joins two different defects. Bare: In HSE06 these atoms have left their sites in the clean stack, by up to 2.4 Å: in charge −3, O261. The energies and levels of such a charge include that rearrangement. Bare: In HSE06's charge +3, +2 and +1 one of the stack's own H atoms has left its bond (Ga138–H156), which makes another defect. Its energy and levels include that reaction. With the passivant: In HSE06 these atoms have left their sites in the clean stack, by up to 1.6 Å: in charge 0, F267. The energies and levels of such a charge include that rearrangement. With the passivant: In HSE06's charge +2 one of the stack's own H atoms has left its bond (Ga138–H156), which makes another defect. Its energy and levels include that reaction.", "HSE06": 2.05, "HISS": 2.55, "TASK": 1.59}, {"member": "H", "note": "In HSE06's charge +4 the passivant has left the vacancy's neighbours, and bonds only to O151. The stack's own O261 lies within 1.2 Å of the vacant site, so that charge's energies and levels aren't those of an open vacancy. In HSE06's charge +3 the passivant has left the vacancy's neighbours, and bonds only to O151. The stack's own O261 lies within 1.2 Å of the vacant site, so that charge's energies and levels aren't those of an open vacancy. In HSE06's charge +2 the passivant has left the vacancy's neighbours, and bonds only to O151. The stack's own O261 lies within 1.2 Å of the vacant site, so that charge's energies and levels aren't those of an open vacancy. In HSE06's charge +1 the passivant has left the vacancy's neighbours, and bonds only to O151. The stack's own O261 lies within 1.2 Å of the vacant site, so that charge's energies and levels aren't those of an open vacancy. Bare: In HSE06's charge +3, +2, +1, 0, −1 and −2 a neighbouring O has moved into the vacant site and left its own, which makes another defect. So a level between such a charge and another joins two different defects. Bare: In HSE06 these atoms have left their sites in the clean stack, by up to 2.4 Å: in charge −3, O261. The energies and levels of such a charge include that rearrangement. Bare: In HSE06's charge +3, +2 and +1 one of the stack's own H atoms has left its bond (Ga138–H156), which makes another defect. Its energy and levels include that reaction. With the passivant: In HSE06 these atoms have left their sites in the clean stack, by up to 4.4 Å: in charge +4, +3, +2 and +1, O261; in charge 0, −1 and −2, H267 and O261. The energies and levels of such a charge include that rearrangement. With the passivant: In HSE06's charge +4, +3 and +2 one of the stack's own H atoms has left its bond (Ga138–H156), which makes another defect. Its energy and levels include that reaction. With the passivant: In HSE06's charge 0, −1 and −2 the H is a hydride on Ga142, over 4 Å from the vacant site, and not on the vacancy's own atoms. "}]}]}